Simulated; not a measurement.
{"formula": "TaCoGa2", "space_group": "P4/mmm", "property": "orbital make-up of the electronic states", "method": {"name": "r²SCAN, with Löwdin's projections of the states", "program": "our DFT code", "known_error": "In our tests on 61 crystals, our DFT code and VASP agreed within 0.05 eV on a centre and 1 point on a share nine times in ten, but another choice of orbitals often changes a share by 10 to 60% of itself, and typically moves a centre by 0.1 eV, or by 0.3 for an early metal's d and 0.7 for a metal's p."}, "notes": ["Our DFT code projects the states on free atoms' orbitals, made orthogonal by Löwdin's method, and our own script averages over energy, so counts and shares are approximate.", "A shell's centre is the mean energy of the middle 80% of its filled states, over all its element's atoms, and its marks are the means around their 10% and 90% points. Its count includes its share of the bonds, so a formally empty shell has one too.", "Energies are from the Fermi level, and states are counted down to −12 eV, or −17 for Ta 5d, Ga 4s and Ga 4p. A shell may have gaps between its marks, so its centre is a mean and needn't be a level. Weight in a distant band can pull a mark far out, and the centre too.", "Densities of states are of both spins, and are converged to about 5%, except beside narrow peaks and in dips. Those at the Fermi level are averaged over about 0.1 eV, so beside a steep edge they take in its tail.", "The rest of the states lies in shells that aren't named, such as most elements' outer s, or in no orbital, as between the atoms. Most metals' empty p shells aren't projected on, so their neighbours' counts and shares take in part of that weight.", "These states are calculated without spin–orbit coupling, which would split Ta 5d.", "The remaining notes are on the crystal's structure and ground state.", "r²SCAN puts the magnetic metals Cr, Fe and Co too low in energy beside many of their compounds, so one that has been made can seem unstable, most of all where that element is among its competing phases.", "r²SCAN can give a metal moments that are too large, or that the real one lacks, and can choose the wrong order."], "values": {"filled_shells": {"Ta 5d": {"electrons_per_atom": 4.1, "centre_eV": -2.63, "lower_mark_eV": -6.2, "upper_mark_eV": -0.6}, "Co 3d": {"electrons_per_atom": 8.0, "centre_eV": -1.79, "lower_mark_eV": -3.9, "upper_mark_eV": -0.7}, "Ga 4s": {"electrons_per_atom": 1.0, "centre_eV": -7.75, "lower_mark_eV": -10.6, "upper_mark_eV": -4.2}, "Ga 4p": {"electrons_per_atom": 2.3, "centre_eV": -4.32, "lower_mark_eV": -8.8, "upper_mark_eV": -1.4}}, "states_at_the_fermi_level_per_eV_per_atom": 0.34, "mean_states_per_eV_per_atom_in_ranges_from_the_fermi_level": {"−1.5 to 0 eV": 0.93, "−0.3 to 0 eV": 0.34, "0 to 0.3 eV": 0.3, "0 to 1.5 eV": 0.44}, "shares_at_the_fermi_level_percent": {"Ta 5d": 46, "Co 3d": 29, "Ga 4p": 16, "Ga 4s": 3, "the rest": 5}, "states_at_the_fermi_level_per_eV_per_atom_of_its_element": {"Ta 5d": 0.63, "Co 3d": 0.4, "Ga 4s": 0.023, "Ga 4p": 0.11}}, "structure": {"cell": {"a": 2.882, "c": 6.699}, "sites": [["Ta", "1a", 0, 0, 0], ["Co", "1b", 0, 0, 0.5], ["Ga", "2h", 0.5, 0.5, 0.2927]], "relaxed_in": "r²SCAN", "starting_structure": "a calculated one from the Alexandria database"}, "ground_state": {"method": "r²SCAN", "program": "our DFT code", "energy_above_hull_meV_per_atom": 109, "magnetic_order": "antiferromagnetic"}, "notes_on_the_results": {"notes": ["Within 1.5 eV of the Fermi level the density of states, per eV and atom and averaged over about 0.1 eV, is highest (1.60) at −1.20 eV. It stays above half of that from −1.83 to −0.53 eV, which reaches beyond those 1.5 eV. Within 1.5 eV of the Fermi level it is lowest (0.27) at +0.30 eV."]}, "run_times": {"this_property": ["Our DFT code, r²SCAN single point with density of states (8 atoms, 432 k-points, 2,645-point k-mesh for the density of states, spin-polarised): 25 s on 16 vCPUs (AMD EPYC)."]}}